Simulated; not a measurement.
{"formula": "ZnIn2Ga9", "space_group": "P4/mmm", "property": "electric field gradients and quadrupole couplings", "method": {"name": "r²SCAN", "program": "dft", "known_error": "In our tests on 74 crystals, 83 quadrupole couplings of various elements lay typically 10% from the measured ones, and within 25% four times in five, though small ones can be far off."}, "notes": ["Spin–orbit coupling is left out, which can move the gradients at and beside In. In our tests it moved some heavy elements' by next to nothing, and Bi's in Bi₂Se₃ by over half."], "caution": "Some of these results are doubtful; see the notes after them.", "structure": {"cell": {"a": 3.836, "c": 15.88}, "sites": [["Zn", "1a", 0, 0, 0], ["In", "2g", 0, 0, 0.2925], ["Ga", "1c", 0.5, 0.5, 0], ["Ga", "2e", 0, 0.5, 0.5], ["Ga", "2h", 0.5, 0.5, 0.3709], ["Ga", "4i", 0, 0.5, 0.1382]], "relaxed_in": "r²SCAN", "starting_structure": "a calculated one from the Alexandria database"}, "values": {"sites": null}, "ground_state": {"method": "r²SCAN", "program": "dft", "energy_above_hull_meV_per_atom": 119, "magnetic_order": "none"}, "notes_on_the_results": {"notes": ["The gradients are for atoms at rest. Vzz is the tensor's principal value of largest size, in 10²¹ V/m², and η its asymmetry. C_Q is the size of eQVzz/h, for ⁶⁹Ga, which has spin 3/2 and Q = +171 mb (Stone, IAEA, INDC(NDS)-0833, 2021). A site's number counts its element's sites in the structure's order. None is given as a value, since a gradient at Ga didn't settle.", "At Ga1, Vzz = +3.28 along c and η = 0, so ⁶⁹Ga has C_Q = 13.6 MHz and its NQR line at 6.79 MHz. A coarser mesh of k-points changes it by 20%.", "At Ga2, Vzz = ±3.26 and η = 0.99, so ⁶⁹Ga has C_Q = 13.5 MHz and its NQR line at 7.75 MHz. A coarser mesh of k-points changes it by 13%.", "The gradient at Ga3 didn't settle, since its Vzz of about −0.87 changes by 0.28 on a coarser mesh of k-points.", "At Ga4, Vzz = +3.71 along c and η = 0.19, so ⁶⁹Ga has C_Q = 15.4 MHz and its NQR line at 7.73 MHz.", "By Löwdin's projections, Ga1's p orbital along the axis of Vzz holds 0.61 electrons, and the two across it 0.80 each on average; Ga2's p orbital along the axis of Vzz holds 0.65 electrons, and the two across it 0.62 each on average; Ga4's p orbital along the axis of Vzz holds 0.66 electrons, and the two across it 0.67 each on average. These counts move charge from anions to cations, so they compare only between sites with like neighbours, and to about 0.03 electron. In our tests an imbalance of under 0.2 electron followed the gradient poorly.", "Vzz at other sites: Zn +0.59, In +2.50.", "At another element's site that isn't called unsure, a coarser mesh of k-points may change the gradient by up to a quarter, or by 0.04 × 10²¹ V/m² where it is small.", "The remaining notes are on the crystal's structure and ground state.", "The crystal's relaxation moved far from the starting structure."]}, "run_times": {"this_property": ["r²SCAN single point with electric field gradients (12 atoms, 864 k-points): 12 s on 16 vCPUs (AMD EPYC).", "r²SCAN single point with electric field gradients (12 atoms, 392 k-points): 33 s on 4 vCPUs (Intel Xeon).", "r²SCAN single point (12 atoms, 392 k-points): 38 s on 4 vCPUs (AMD EPYC).", "Together these used 7.9 vCPU-minutes."]}}